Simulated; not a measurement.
{"material": "amorphous As₁₁Ge₅Se₈₄", "family": "selector and phase-change alloys", "design": {"base": "Se", "second": "Ge", "second_percent": 5, "third": "As", "third_percent": 11, "fourth": null, "fourth_percent": 0}, "nominal_atomic_percent": {"As": 11.0, "Ge": 5.0, "Se": 84.0}, "method": "One cell of this glass, which learned potentials quenched from the melt and DFT then relaxed. One cell's values scatter about the glass's. The melts were cooled under a load, which was chosen to bring six trial glasses near their measured densities. So fast a quench leaves more disorder than a real glass has, and the composition may really crystallise or unmix. VASP then calculated the cells in r²SCAN+rVV10 at one k-point, without spin. A cell counts as relaxed if no force is over 0.15 eV/Å. A learned potential proposes how the ions follow a strain or a field, and directions in which it slides are pinned. That can leave one cell's modulus a fifth too high. The moduli are Voigt's averages, an upper bound. Neighbours are counted within 0.4 Å of the sum of their covalent radii but not across four-membered rings, and their means are over the atoms. The mean bond length averages each kind of bond's median. The formation energy is from the elements' crystals and molecules, whose runs had their own cutoff and k-meshes, with no correction. The electrons' responses are plain r²SCAN's. The spectrum is of independent electrons on a finer mesh, with the empty bands raised by HSE06's shift. Tauc's line is fitted where α is 100,000 to 400,000 per cm. The index is at 1550 nm, from that spectrum alone. The index leaves out the defects' absorption, below the Tauc gap or under 0.25 eV in r²SCAN. A nearly gapless cell's index can be a fifth from the others'.", "check_against_measurements": {"summary": "Against measurements on chalcogenide films and glasses, this method's mean error, and its root-mean-square error in a change, were: density 3% low and 4% (32 cases, and 1 with no value); Young's modulus 14% low and 20% (32 cases); index 7% high and 11% (18 cases); dielectric constant κ 4% high and 24% (8 cases, and 2 with no value); Tauc gap 22% low and 29% (27 cases). Over amorphous materials of all sorts, they were 1% high and 2% for 50 bond lengths, and 1% high and 13% for 53 coordination numbers. Between like materials the Tauc gap did no better than predicting no change. There were too few cases to judge dielectric constant κ. No formation energy or thermal conductivity was compared.", "properties": {"density": {"bar": "met", "least_change_taken_as_resolved": "10%"}, "Young's modulus": {"bar": "missed, with an error in a change of 20%, against a bar of 13% and 44% for predicting no change", "least_change_taken_as_resolved": "22%"}, "refractive index": {"bar": "missed, with an error in a change of 11%, against a bar of 3.5% and 22% for predicting no change", "least_change_taken_as_resolved": "13%"}, "mean bond length": {"bar": "missed, with an error in a change of 2.7% among films, against a bar of 2% and 22% for predicting no change", "least_change_taken_as_resolved": "4%"}, "mean coordination number": {"bar": "missed, with an error in a change of 13% (15% among films), against a bar of 10% and 69% for predicting no change", "least_change_taken_as_resolved": "17%"}}, "failed": {"Tauc gap, between like materials": "an error in a change of 29%, against a bar of 9% and 24% for predicting no change"}}, "atoms_in_the_cell": {"As": 10, "Ge": 5, "Se": 82}, "density_g_per_cm3": 4.229, "youngs_modulus_gpa": 10.558, "mean_coordination": 2.206, "mean_bond_length_angstrom": 2.383, "formation_energy_ev_per_atom": 0.014, "bulk_modulus_gpa": 11.033, "shear_modulus_gpa": 3.938, "failures": [], "structure_from_the_learned_potential": {"cubic_cell_side_angstrom": 14.356, "positions_angstrom": {"As": [[14.101, 4.417, 4.339], [11.625, 9.332, 2.224], [8.763, 7.222, 13.302], [4.913, 8.653, 7.012], [1.792, 3.047, 11.103], [6.15, 13.42, 11.201], [8.146, 6.124, 1.914], [11.697, 2.05, 14.209], [9.042, 11.644, 4.955], [4.571, 6.855, 4.238]], "Ge": [[3.319, 12.089, 4.337], [6.466, 0.125, 0.297], [12.975, 10.154, 9.888], [0.654, 12.123, 11.875], [2.058, 10.327, 1.735]], "Se": [[13.29, 12.466, 10.259], [9.612, 13.306, 11.848], [13.72, 7.519, 7.677], [14.138, 12.039, 14.082], [12.438, 0.714, 6.567], [13.871, 6.795, 4.06], [7.073, 5.132, 8.667], [10.729, 3.782, 2.996], [10.739, 9.549, 10.308], [2.097, 14.014, 11.77], [13.254, 1.046, 4.281], [9.454, 11.168, 0.042], [3.015, 13.581, 9.656], [9.737, 2.506, 10.218], [13.044, 3.924, 9.134], [11.238, 14.164, 0.526], [4.551, 5.423, 10.419], [0.684, 1.396, 0.39], [8.143, 8.258, 6.103], [7.763, 13.552, 2.101], [8.331, 10.455, 6.946], [14.162, 8.914, 11.522], [9.713, 2.642, 4.782], [7.706, 1.576, 13.177], [9.715, 0.453, 2.254], [12.321, 7.04, 5.871], [0.818, 4.521, 6.501], [1.497, 6.886, 1.721], [5.418, 9.083, 4.675], [4.548, 1.297, 1.152], [6.813, 0.373, 8.42], [1.696, 10.385, 4.089], [11.327, 2.759, 6.508], [9.315, 9.11, 3.001], [8.0, 9.691, 1.106], [1.896, 12.461, 0.703], [5.739, 12.582, 13.436], [8.061, 12.103, 10.529], [4.324, 12.032, 6.519], [2.032, 2.565, 6.139], [2.434, 14.286, 4.074], [6.916, 14.328, 6.062], [10.723, 0.356, 10.324], [3.054, 6.291, 0.018], [9.061, 5.051, 14.302], [3.439, 3.535, 4.537], [0.535, 8.831, 0.765], [11.573, 3.78, 10.971], [4.237, 2.369, 13.441], [9.192, 13.763, 6.123], [11.29, 9.698, 14.231], [6.318, 3.482, 13.43], [13.9, 9.861, 7.732], [4.602, 11.902, 10.129], [5.093, 1.933, 8.525], [9.745, 7.36, 7.665], [4.749, 11.945, 2.359], [6.616, 5.591, 4.729], [9.249, 5.106, 7.58], [5.93, 8.762, 10.209], [5.881, 3.712, 7.218], [0.205, 2.179, 9.484], [11.163, 7.19, 10.685], [3.084, 10.22, 7.337], [11.412, 11.25, 5.164], [13.417, 2.735, 1.508], [1.74, 3.976, 2.936], [5.94, 9.159, 12.543], [0.379, 4.438, 12.502], [1.644, 6.394, 12.528], [3.881, 7.701, 9.978], [4.378, 9.772, 1.521], [10.171, 6.053, 3.246], [2.692, 4.459, 9.375], [6.367, 6.992, 13.317], [0.137, 13.581, 3.754], [3.6, 6.74, 6.431], [6.831, 4.318, 2.756], [11.919, 11.635, 2.904], [1.822, 10.116, 11.324], [8.958, 6.552, 11.004], [13.584, 1.348, 12.843]]}}, "structure_relaxed_by_dft": {"cubic_cell_side_angstrom": 14.389, "positions_angstrom": {"As": [[14.179, 4.486, 4.163], [11.58, 9.383, 2.248], [8.884, 7.181, 13.372], [4.999, 8.551, 7.042], [1.663, 3.144, 11.128], [6.174, 13.454, 11.166], [8.195, 6.011, 1.89], [11.735, 1.876, 14.098], [8.742, 11.487, 5.072], [4.644, 6.782, 4.228]], "Ge": [[3.378, 12.071, 4.396], [6.434, 0.162, 0.239], [13.012, 10.252, 9.88], [0.706, 12.17, 11.916], [2.153, 10.406, 1.718]], "Se": [[13.314, 12.549, 10.369], [9.625, 13.434, 12.057], [13.837, 7.637, 7.634], [14.251, 12.083, 14.147], [12.422, 0.627, 6.544], [13.927, 6.896, 3.987], [7.155, 5.04, 8.805], [10.724, 3.693, 3.096], [10.772, 9.609, 10.285], [2.2, 14.024, 11.771], [13.277, 1.007, 4.283], [9.44, 11.403, 0.276], [3.054, 13.531, 9.638], [9.783, 2.626, 10.355], [12.997, 4.11, 9.181], [11.323, 14.035, 0.599], [4.538, 5.437, 10.544], [0.719, 1.47, 0.226], [8.228, 8.139, 6.139], [7.778, 13.636, 2.043], [8.134, 10.294, 7.1], [14.194, 8.973, 11.496], [9.616, 2.611, 4.864], [7.626, 1.602, 13.117], [9.759, 0.48, 2.173], [12.417, 7.094, 5.839], [0.73, 4.516, 6.387], [1.661, 6.999, 1.706], [5.46, 9.02, 4.701], [4.562, 1.332, 1.173], [6.838, 0.336, 8.32], [1.739, 10.411, 4.084], [11.238, 2.631, 6.609], [9.249, 9.082, 2.954], [7.981, 9.783, 1.051], [1.934, 12.578, 0.777], [5.639, 12.688, 13.386], [8.195, 12.196, 10.647], [4.393, 11.986, 6.572], [1.993, 2.572, 6.12], [2.531, 14.294, 4.163], [6.854, 0.146, 5.926], [10.842, 0.5, 10.643], [3.121, 6.33, 14.321], [9.105, 4.944, 14.292], [3.429, 3.5, 4.517], [0.625, 8.901, 0.748], [11.579, 3.946, 11.068], [4.137, 2.447, 13.527], [9.047, 13.714, 5.936], [11.279, 9.966, 14.314], [6.223, 3.51, 13.402], [13.923, 9.991, 7.705], [4.662, 11.873, 10.104], [5.123, 1.891, 8.605], [9.838, 7.318, 7.727], [4.874, 11.945, 2.45], [6.675, 5.49, 4.726], [9.323, 5.052, 7.702], [6.01, 8.722, 10.226], [5.841, 3.738, 7.351], [0.086, 2.328, 9.439], [11.24, 7.268, 10.701], [3.177, 10.161, 7.388], [11.129, 11.101, 5.331], [13.393, 2.698, 1.329], [1.809, 3.889, 2.833], [6.032, 9.178, 12.542], [0.284, 4.629, 12.471], [1.653, 6.516, 12.528], [3.923, 7.715, 9.986], [4.454, 9.819, 1.522], [10.192, 5.964, 3.276], [2.732, 4.475, 9.409], [6.463, 7.035, 13.362], [0.205, 13.633, 3.756], [3.639, 6.659, 6.411], [6.843, 4.227, 2.749], [11.813, 11.632, 3.163], [1.837, 10.158, 11.314], [9.005, 6.719, 11.033], [13.617, 1.252, 12.726]]}}, "run_times": ["melt and quench on a learned NEP in LAMMPS, and an anneal on PET-MAD-S 1.6, 6 runs (97 to 104 atoms): 805 to 894 s each on 4 vCPUs (AMD EPYC).", "r²SCAN+rVV10 relaxation in VASP, 6 runs (97 to 104 atoms): 435 to 1,487 s each on 16 vCPUs (AMD EPYC, Intel Xeon).", "r²SCAN response to a field in VASP, 4 runs (97 to 104 atoms): 1,199 to 3,640 s each on 16 vCPUs (AMD EPYC, Intel Xeon).", "r²SCAN+rVV10 force constants in VASP, 4 runs (97 to 104 atoms): 363 to 674 s each on 16 vCPUs (AMD EPYC, Intel Xeon).", "r²SCAN+rVV10 elastic constants in VASP, 6 runs (97 to 104 atoms): 685 to 1,246 s each on 16 vCPUs (AMD EPYC, Intel Xeon).", "HSE06 levels in VASP, 4 runs (97 to 104 atoms): 253 to 262 s each on 16 vCPUs (AMD EPYC, Intel Xeon).", "r²SCAN optical spectrum in VASP, 4 runs (97 to 104 atoms): 484 to 869 s each on 16 vCPUs (AMD EPYC, Intel Xeon)."]}